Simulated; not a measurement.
{"material": "amorphous Lu₀.₈Nb₀.₂O₁.₇ on Ge", "family": "amorphous insulators on silicon, germanium and other cubic channels", "design": {"channel": "Ge", "host": "Lu", "guest": "Nb", "share": 0.2, "nitrogen": 0}, "what": "one periodic stack of amorphous Lu₀.₈Nb₀.₂O₁.₇ and Ge(001), with two interfaces", "formula": "Lu35Nb9Ge88O91", "method": "A stack is periodic, with two abrupt interfaces on Ge(001), and has no native oxide, interlayer, hydrogen or fixed charge. The insulator has just enough extra anions to take the electrons of the faces' cut bonds. The insulator was melted and quenched between the faces by the learned potential PET-MAD, with every mass set to 25 u, under restraints that keep the channel whole, its back bonds free of anions, the anions apart and the film unpolarised. Then r²SCAN relaxed it for up to about eight steps at one k-point, with the channel's inner planes held, and lined up the two sides by the potentials at their atoms. The insulator's edges are medians over 6 cells of the glass alone, which PET-MAD quenched and r²SCAN relaxed. They are from PBE0 with 1/ε∞ of exact exchange, in one snapshot of PET-MAD's zero-point and 300 K vibrations. The channel's edges are HSE06's at r²SCAN's lattice, with the valence edge raised as spin–orbit coupling raises r²SCAN's. The code is our DFT code, but for the channel's lattice and spin–orbit shift and the glass's ε∞, which are VASP's.", "check_against_measurements": {"summary": "This method failed its check, against internal photoemission from one group on 12 channels and photoemission from seven groups on silicon. Between channels, a change in the insulator's conduction edge over the channel's valence edge was 0.68 eV off (root mean square), where 0.5 was allowed and predicting no change gives 0.70. A change of insulator was 0.69 eV off for electrons, against 0.64, and 0.87 for holes, against 0.92. Without silica, both were about twice as far off as predicting no change. Against internal photoemission, the conduction edges of insulators other than silica lay 0.5 eV too low on silicon, on average, and 0.5 eV too high on germanium. Barriers for holes were 0.7 eV too high on average, and Al₂O₃'s and HfO₂'s on silicon 0.9 to 2.3 eV too high. Nine of the alloy channels weren't compared, SiGe among them. The channel's gap, which the barrier for electrons subtracts, is unchecked, as are the density, the permittivity and the bonds.", "properties": {}}, "caveats": ["The potential feels no long-range field, and it sets where the ions near the interface end up, and so the interface's dipole. Melting eight pairs again in r²SCAN moved their mean barriers by up to 0.7 eV, and the standard errors leave that out.", "A stack has a gap if r²SCAN gives it over 0.3 eV at its one k-point. The others are averaged in, and the mean is unsound if they are the majority.", "By our own rule, a cell is partly crystallised if its cations' strongest Bragg peak is over half a perfect crystal's. Glassy ones have 0.15 to 0.4 of it, and some lie between.", "The hybrid's gaps of these glasses can miss those of real films by about 2 eV either way. Silica's is 9.9 eV against a measured 8.9 (Afanas'ev and Stesmans, 2000)."], "this_stack": {"electron_barrier_ev": 1.882, "hole_barrier_ev": 2.948, "r2scan_gap_at_one_k_point_ev": 0.754}, "mean_of_all_stacks": {"electron_barrier_ev": 2.109, "hole_barrier_ev": 2.72, "percent_with_a_gap": 80.0}, "partly_crystallised": false, "strongest_bragg_peak_of_the_cations": 0.477, "mean_atom_of_the_channel_faces": {"bonds_to_insulator_anions": 2.125, "bonds_to_insulator_cations": 0.0, "bonds_along_the_face": 0.0, "share_with_under_four_bonds": 0.0}, "largest_force_left_ev_angstrom": 0.235, "quench_ps": 14.1, "structure_from_learned_potential": {"lattice_angstrom": [[11.361, 0.0, 0.0], [0.0, 11.361, 0.0], [0.0, 0.0, 30.28]], "sites_fractional": [["Ge", 0.0283, 0.0202, 0.4651], ["Ge", 0.2704, 0.2452, 0.4799], ["Ge", 0.027, 0.5141, 0.4651], ["Ge", 0.2384, 0.7342, 0.466], ["Ge", 0.5101, 0.0208, 0.4645], ["Ge", 0.7314, 0.2292, 0.4704], ["Ge", 0.4793, 0.4769, 0.4807], ["Ge", 0.7569, 0.7603, 0.4664], ["Ge", 0.1413, 0.3643, 0.4263], ["Ge", 0.3707, 0.1341, 0.4214], ["Ge", 0.1308, 0.8755, 0.4198], ["Ge", 0.3844, 0.6181, 0.4258], ["Ge", 0.6218, 0.3798, 0.4275], ["Ge", 0.8747, 0.1237, 0.4232], ["Ge", 0.6285, 0.8806, 0.4191], ["Ge", 0.879, 0.6236, 0.4224], ["Ge", 0.003, 0.2525, 0.378], ["Ge", 0.2541, 0.0018, 0.3747], ["Ge", 0.9999, 0.7515, 0.3752], ["Ge", 0.2538, 0.4986, 0.3774], ["Ge", 0.5025, 0.2556, 0.3765], ["Ge", 0.7536, 0.003, 0.3741], ["Ge", 0.5002, 0.7492, 0.3768], ["Ge", 0.7489, 0.4987, 0.3775], ["Ge", 0.125, 0.125, 0.3283], ["Ge", 0.375, 0.375, 0.3283], ["Ge", 0.125, 0.625, 0.3283], ["Ge", 0.375, 0.875, 0.3283], ["Ge", 0.625, 0.125, 0.3283], ["Ge", 0.875, 0.375, 0.3283], ["Ge", 0.625, 0.625, 0.3283], ["Ge", 0.875, 0.875, 0.3283], ["Ge", 0.0, 0.0, 0.2814], ["Ge", 0.25, 0.25, 0.2814], ["Ge", 0.0, 0.5, 0.2814], ["Ge", 0.25, 0.75, 0.2814], ["Ge", 0.5, 0.0, 0.2814], ["Ge", 0.75, 0.25, 0.2814], ["Ge", 0.5, 0.5, 0.2814], ["Ge", 0.75, 0.75, 0.2814], ["Ge", 0.125, 0.375, 0.2345], ["Ge", 0.375, 0.125, 0.2345], ["Ge", 0.125, 0.875, 0.2345], ["Ge", 0.375, 0.625, 0.2345], ["Ge", 0.625, 0.375, 0.2345], ["Ge", 0.875, 0.125, 0.2345], ["Ge", 0.625, 0.875, 0.2345], ["Ge", 0.875, 0.625, 0.2345], ["Ge", 0.0, 0.25, 0.1876], ["Ge", 0.25, 0.0, 0.1876], ["Ge", 0.0, 0.75, 0.1876], ["Ge", 0.25, 0.5, 0.1876], ["Ge", 0.5, 0.25, 0.1876], ["Ge", 0.75, 0.0, 0.1876], ["Ge", 0.5, 0.75, 0.1876], ["Ge", 0.75, 0.5, 0.1876], ["Ge", 0.125, 0.125, 0.1407], ["Ge", 0.375, 0.375, 0.1407], ["Ge", 0.125, 0.625, 0.1407], ["Ge", 0.375, 0.875, 0.1407], ["Ge", 0.625, 0.125, 0.1407], ["Ge", 0.875, 0.375, 0.1407], ["Ge", 0.625, 0.625, 0.1407], ["Ge", 0.875, 0.875, 0.1407], ["Ge", 0.9987, 0.0001, 0.0951], ["Ge", 0.2541, 0.2507, 0.0918], ["Ge", 0.003, 0.4942, 0.0909], ["Ge", 0.248, 0.7539, 0.0944], ["Ge", 0.502, 0.997, 0.0937], ["Ge", 0.7462, 0.2559, 0.0923], ["Ge", 0.4895, 0.5057, 0.09], ["Ge", 0.7542, 0.7486, 0.0963], ["Ge", 0.1378, 0.3748, 0.04], ["Ge", 0.369, 0.1114, 0.0464], ["Ge", 0.1074, 0.8621, 0.0495], ["Ge", 0.3703, 0.6472, 0.0411], ["Ge", 0.6102, 0.372, 0.0435], ["Ge", 0.8866, 0.1357, 0.0495], ["Ge", 0.6411, 0.8795, 0.0501], ["Ge", 0.8693, 0.6233, 0.0489], ["Ge", 0.0384, 0.2129, 0.9982], ["Ge", 0.2288, 0.9882, 0.0036], ["Ge", 0.9834, 0.7418, 0.9919], ["Ge", 0.2101, 0.5504, 0.9951], ["Ge", 0.5093, 0.2124, 0.997], ["Ge", 0.7563, 0.0214, 0.0037], ["Ge", 0.5414, 0.751, 0.9983], ["Ge", 0.7242, 0.5173, 0.0022], ["Lu", 0.0241, 0.7744, 0.8374], ["Lu", 0.9285, 0.1375, 0.637], ["O", 0.0084, 0.1106, 0.8703], ["O", 0.1434, 0.8972, 0.8707], ["O", 0.6198, 0.8682, 0.6941], ["Nb", 0.9728, 0.2679, 0.8824], ["Lu", 0.2202, 0.7334, 0.6742], ["Lu", 0.7066, 0.4009, 0.7468], ["O", 0.4141, 0.4143, 0.8677], ["Lu", 0.2306, 0.7702, 0.9131], ["Lu", 0.4671, 0.9042, 0.7343], ["O", 0.0633, 0.6371, 0.7798], ["Lu", 0.68, 0.9185, 0.6307], ["Lu", 0.9068, 0.6503, 0.6235], ["O", 0.806, 0.2489, 0.7268], ["O", 0.1489, 0.8956, 0.693], ["O", 0.0244, 0.963, 0.5211], ["O", 0.7778, 0.2908, 0.6166], ["O", 0.0006, 0.222, 0.5802], ["O", 0.553, 0.2329, 0.8604], ["O", 0.5502, 0.5153, 0.6253], ["Nb", 0.6947, 0.4208, 0.643], ["Lu", 0.9649, 0.0534, 0.8008], ["Lu", 0.9161, 0.3846, 0.569], ["Lu", 0.6372, 0.9023, 0.5361], ["O", 0.526, 0.2934, 0.5882], ["O", 0.1186, 0.0836, 0.9767], ["O", 0.3984, 0.5834, 0.8107], ["Lu", 0.4843, 0.7542, 0.829], ["O", 0.4029, 0.7534, 0.6956], ["Nb", 0.3983, 0.4228, 0.5962], ["O", 0.2641, 0.7644, 0.5215], ["Nb", 0.2415, 0.6254, 0.7879], ["O", 0.334, 0.0274, 0.7467], ["O", 0.6272, 0.1135, 0.4949], ["O", 0.5641, 0.0332, 0.5889], ["O", 0.5872, 0.0746, 0.7377], ["O", 0.1643, 0.6501, 0.8613], ["Lu", 0.1308, 0.0998, 0.5572], ["O", 0.4712, 0.1967, 0.9387], ["Lu", 0.6676, 0.1802, 0.9109], ["O", 0.8133, 0.7751, 0.6711], ["O", 0.0567, 0.5971, 0.9789], ["O", 0.7873, 0.4603, 0.9542], ["O", 0.3932, 0.3497, 0.4849], ["Lu", 0.004, 0.49, 0.8214], ["Lu", 0.2373, 0.4764, 0.8836], ["O", 0.8241, 0.9908, 0.9521], ["O", 0.1373, 0.1109, 0.7865], ["Nb", 0.699, 0.7338, 0.7171], ["O", 0.09, 0.1819, 0.6647], ["Lu", 0.5891, 0.0887, 0.8129], ["O", 0.0287, 0.679, 0.6811], ["O", 0.8528, 0.4911, 0.7773], ["O", 0.0347, 0.436, 0.8908], ["Lu", 0.175, 0.3527, 0.6654], ["O", 0.3077, 0.9227, 0.9599], ["O", 0.238, 0.2886, 0.8995], ["Nb", 0.9123, 0.8889, 0.5622], ["O", 0.8166, 0.4725, 0.6807], ["O", 0.0298, 0.5027, 0.61], ["O", 0.4777, 0.9349, 0.8064], ["O", 0.6167, 0.6203, 0.9831], ["O", 0.8341, 0.7262, 0.7553], ["Nb", 0.7578, 0.0976, 0.7275], ["O", 0.6365, 0.5824, 0.7074], ["O", 0.6013, 0.3409, 0.6853], ["O", 0.3041, 0.2933, 0.6149], ["O", 0.4092, 0.0999, 0.6662], ["Lu", 0.4419, 0.5683, 0.6971], ["O", 0.3521, 0.0703, 0.8682], ["O", 0.2879, 0.4876, 0.5602], ["O", 0.285, 0.785, 0.7939], ["Lu", 0.0085, 0.9716, 0.9169], ["Nb", 0.4804, 0.4074, 0.8069], ["O", 0.0328, 0.888, 0.7843], ["O", 0.5128, 0.508, 0.5369], ["O", 0.909, 0.0203, 0.7264], ["Lu", 0.4599, 0.2226, 0.7181], ["O", 0.1963, 0.4598, 0.8122], ["Lu", 0.2294, 0.0677, 0.6895], ["O", 0.9805, 0.2521, 0.947], ["Lu", 0.2617, 0.9779, 0.8103], ["Lu", 0.1795, 0.2895, 0.7746], ["O", 0.7731, 0.5258, 0.5949], ["Lu", 0.3551, 0.8466, 0.5724], ["Lu", 0.9168, 0.5593, 0.9244], ["O", 0.9929, 0.4826, 0.5198], ["O", 0.6241, 0.4921, 0.8072], ["Nb", 0.3771, 0.2339, 0.8752], ["O", 0.7545, 0.0685, 0.6637], ["O", 0.8626, 0.7293, 0.9515], ["O", 0.8971, 0.6215, 0.8571], ["O", 0.1214, 0.1351, 0.484], ["O", 0.2866, 0.192, 0.5345], ["O", 0.8962, 0.8864, 0.8698], ["O", 0.9965, 0.7439, 0.5721], ["Lu", 0.4548, 0.9599, 0.9158], ["O", 0.2481, 0.7227, 0.607], ["O", 0.1285, 0.6274, 0.483], ["Lu", 0.4032, 0.1363, 0.5974], ["O", 0.7821, 0.0138, 0.5713], ["O", 0.8206, 0.8725, 0.501], ["O", 0.6471, 0.1299, 0.9833], ["O", 0.3293, 0.4888, 0.6504], ["O", 0.3559, 0.2584, 0.8114], ["O", 0.7757, 0.7902, 0.5855], ["Lu", 0.6253, 0.6318, 0.5693], ["Lu", 0.6735, 0.1825, 0.5694], ["O", 0.5717, 0.8444, 0.9525], ["O", 0.8133, 0.2695, 0.881], ["O", 0.7692, 0.0721, 0.7931], ["O", 0.5783, 0.2788, 0.7775], ["O", 0.4326, 0.4279, 0.7476], ["O", 0.4615, 0.939, 0.5108], ["O", 0.3937, 0.81, 0.8854], ["O", 0.2691, 0.5791, 0.9421], ["O", 0.267, 0.0035, 0.5932], ["O", 0.6297, 0.0128, 0.8853], ["O", 0.6525, 0.7118, 0.5062], ["O", 0.6523, 0.7352, 0.8612], ["O", 0.7789, 0.2842, 0.5222], ["O", 0.5407, 0.796, 0.5865], ["Lu", 0.1482, 0.6158, 0.5605], ["O", 0.2585, 0.5982, 0.7286], ["Lu", 0.9814, 0.8446, 0.7183], ["O", 0.6036, 0.7502, 0.7696], ["Lu", 0.7388, 0.847, 0.9074], ["Lu", 0.7472, 0.6392, 0.8137], ["O", 0.0818, 0.4009, 0.7257], ["O", 0.9864, 0.9756, 0.6074], ["Lu", 0.9686, 0.5399, 0.7226], ["O", 0.2744, 0.2566, 0.7142], ["O", 0.0068, 0.2996, 0.8206], ["O", 0.076, 0.8217, 0.9532]]}, "structure_after_r2scan": {"lattice_angstrom": [[11.361, 0.0, 0.0], [0.0, 11.361, 0.0], [0.0, 0.0, 30.28]], "sites_fractional": [["Ge", 0.0293, 0.0274, 0.4703], ["Ge", 0.2628, 0.2595, 0.4702], ["Ge", 0.0136, 0.5093, 0.4612], ["Ge", 0.2242, 0.7248, 0.4637], ["Ge", 0.5097, 0.0163, 0.4636], ["Ge", 0.7259, 0.2307, 0.4694], ["Ge", 0.4781, 0.4753, 0.4714], ["Ge", 0.7526, 0.754, 0.4652], ["Ge", 0.1299, 0.3697, 0.4211], ["Ge", 0.3691, 0.1279, 0.4211], ["Ge", 0.1226, 0.8779, 0.4226], ["Ge", 0.3791, 0.6242, 0.4236], ["Ge", 0.6253, 0.3783, 0.4239], ["Ge", 0.8742, 0.1232, 0.4257], ["Ge", 0.6289, 0.8791, 0.419], ["Ge", 0.8748, 0.6255, 0.42], ["Ge", 0.9981, 0.2489, 0.3762], ["Ge", 0.2501, 0.9979, 0.3748], ["Ge", 0.999, 0.7534, 0.3746], ["Ge", 0.2524, 0.5, 0.3753], ["Ge", 0.5006, 0.2515, 0.3757], ["Ge", 0.7547, 0.0025, 0.3743], ["Ge", 0.4997, 0.7511, 0.3754], ["Ge", 0.7493, 0.4989, 0.375], ["Ge", 0.125, 0.125, 0.3283], ["Ge", 0.375, 0.375, 0.3283], ["Ge", 0.125, 0.625, 0.3283], ["Ge", 0.375, 0.875, 0.3283], ["Ge", 0.625, 0.125, 0.3283], ["Ge", 0.875, 0.375, 0.3283], ["Ge", 0.625, 0.625, 0.3283], ["Ge", 0.875, 0.875, 0.3283], ["Ge", 0.0, 0.0, 0.2814], ["Ge", 0.25, 0.25, 0.2814], ["Ge", 0.0, 0.5, 0.2814], ["Ge", 0.25, 0.75, 0.2814], ["Ge", 0.5, 0.0, 0.2814], ["Ge", 0.75, 0.25, 0.2814], ["Ge", 0.5, 0.5, 0.2814], ["Ge", 0.75, 0.75, 0.2814], ["Ge", 0.125, 0.375, 0.2345], ["Ge", 0.375, 0.125, 0.2345], ["Ge", 0.125, 0.875, 0.2345], ["Ge", 0.375, 0.625, 0.2345], ["Ge", 0.625, 0.375, 0.2345], ["Ge", 0.875, 0.125, 0.2345], ["Ge", 0.625, 0.875, 0.2345], ["Ge", 0.875, 0.625, 0.2345], ["Ge", 0.0, 0.25, 0.1876], ["Ge", 0.25, 0.0, 0.1876], ["Ge", 0.0, 0.75, 0.1876], ["Ge", 0.25, 0.5, 0.1876], ["Ge", 0.5, 0.25, 0.1876], ["Ge", 0.75, 0.0, 0.1876], ["Ge", 0.5, 0.75, 0.1876], ["Ge", 0.75, 0.5, 0.1876], ["Ge", 0.125, 0.125, 0.1407], ["Ge", 0.375, 0.375, 0.1407], ["Ge", 0.125, 0.625, 0.1407], ["Ge", 0.375, 0.875, 0.1407], ["Ge", 0.625, 0.125, 0.1407], ["Ge", 0.875, 0.375, 0.1407], ["Ge", 0.625, 0.625, 0.1407], ["Ge", 0.875, 0.875, 0.1407], ["Ge", 0.9998, 0.9989, 0.0958], ["Ge", 0.253, 0.2511, 0.0918], ["Ge", 0.0017, 0.4952, 0.091], ["Ge", 0.2481, 0.7529, 0.0948], ["Ge", 0.5014, 0.997, 0.0939], ["Ge", 0.7465, 0.2546, 0.0932], ["Ge", 0.4907, 0.5032, 0.0904], ["Ge", 0.7538, 0.7479, 0.0964], ["Ge", 0.1332, 0.3719, 0.0392], ["Ge", 0.3669, 0.1104, 0.0464], ["Ge", 0.1062, 0.8597, 0.0499], ["Ge", 0.3687, 0.6429, 0.0417], ["Ge", 0.6122, 0.3692, 0.0438], ["Ge", 0.8833, 0.1311, 0.0503], ["Ge", 0.6369, 0.8751, 0.0497], ["Ge", 0.8679, 0.6226, 0.0483], ["Ge", 0.0323, 0.2077, 0.9985], ["Ge", 0.2267, 0.9859, 0.0051], ["Ge", 0.9808, 0.7416, 0.9926], ["Ge", 0.2094, 0.5473, 0.995], ["Ge", 0.5091, 0.2107, 0.9989], ["Ge", 0.7534, 0.0168, 0.0047], ["Ge", 0.5398, 0.7411, 0.999], ["Ge", 0.7246, 0.5132, 0.0026], ["Lu", 0.016, 0.7716, 0.8394], ["Lu", 0.9126, 0.1353, 0.6351], ["O", 0.0104, 0.1072, 0.8679], ["O", 0.1371, 0.8956, 0.8717], ["O", 0.6117, 0.8697, 0.6954], ["Nb", 0.9656, 0.2616, 0.8823], ["Lu", 0.2042, 0.7326, 0.6736], ["Lu", 0.6963, 0.389, 0.7477], ["O", 0.4094, 0.4162, 0.8678], ["Lu", 0.2233, 0.7672, 0.9143], ["Lu", 0.4427, 0.9166, 0.7258], ["O", 0.0509, 0.6315, 0.7795], ["Lu", 0.7035, 0.9186, 0.6349], ["Lu", 0.891, 0.6531, 0.6201], ["O", 0.7992, 0.2378, 0.7354], ["O", 0.1331, 0.8873, 0.6981], ["O", 0.0154, 0.987, 0.528], ["O", 0.7551, 0.2853, 0.6134], ["O", 0.9939, 0.2297, 0.5825], ["O", 0.551, 0.2249, 0.862], ["O", 0.5288, 0.4836, 0.6189], ["Nb", 0.6757, 0.4101, 0.6442], ["Lu", 0.9447, 0.0419, 0.8014], ["Lu", 0.8956, 0.3851, 0.5675], ["Lu", 0.6266, 0.8769, 0.5396], ["O", 0.495, 0.2576, 0.5865], ["O", 0.1148, 0.079, 0.9784], ["O", 0.3849, 0.5813, 0.8095], ["Lu", 0.4818, 0.7429, 0.8279], ["O", 0.3904, 0.747, 0.6927], ["Nb", 0.3692, 0.3859, 0.5893], ["O", 0.2535, 0.7554, 0.5187], ["Nb", 0.2267, 0.6189, 0.7846], ["O", 0.3268, 0.047, 0.7605], ["O", 0.6148, 0.1216, 0.4915], ["O", 0.5562, 0.0039, 0.5949], ["O", 0.5717, 0.0715, 0.7396], ["O", 0.1519, 0.6458, 0.8644], ["Lu", 0.1536, 0.1463, 0.558], ["O", 0.4727, 0.2038, 0.9409], ["Lu", 0.6648, 0.1707, 0.9121], ["O", 0.7985, 0.7673, 0.6706], ["O", 0.0591, 0.5982, 0.9785], ["O", 0.7901, 0.4564, 0.9548], ["O", 0.3796, 0.3644, 0.4562], ["Lu", 0.993, 0.4886, 0.8229], ["Lu", 0.2289, 0.4735, 0.8842], ["O", 0.8171, 0.9882, 0.9523], ["O", 0.0997, 0.1117, 0.7724], ["Nb", 0.6775, 0.7236, 0.7149], ["O", 0.0686, 0.1673, 0.6676], ["Lu", 0.5744, 0.0743, 0.815], ["O", 0.0148, 0.6699, 0.6788], ["O", 0.8421, 0.4807, 0.7796], ["O", 0.0293, 0.4287, 0.8927], ["Lu", 0.1565, 0.3362, 0.6653], ["O", 0.3019, 0.918, 0.9607], ["O", 0.2407, 0.2874, 0.903], ["Nb", 0.9021, 0.8908, 0.561], ["O", 0.8002, 0.4547, 0.6835], ["O", 0.0129, 0.5094, 0.6028], ["O", 0.4704, 0.9156, 0.802], ["O", 0.615, 0.6126, 0.9823], ["O", 0.8204, 0.7034, 0.7505], ["Nb", 0.7411, 0.0909, 0.7287], ["O", 0.6143, 0.578, 0.6965], ["O", 0.5886, 0.3275, 0.687], ["O", 0.2666, 0.2547, 0.61], ["O", 0.383, 0.0589, 0.6796], ["Lu", 0.4217, 0.5538, 0.6906], ["O", 0.3618, 0.0715, 0.8684], ["O", 0.2736, 0.4832, 0.5587], ["O", 0.2625, 0.7778, 0.7923], ["Lu", 0.0022, 0.9756, 0.9181], ["Nb", 0.4654, 0.4114, 0.8054], ["O", 0.0037, 0.8757, 0.7846], ["O", 0.4988, 0.477, 0.5291], ["O", 0.8812, 0.0004, 0.7258], ["Lu", 0.4342, 0.2114, 0.7291], ["O", 0.1853, 0.4588, 0.8126], ["Lu", 0.1836, 0.065, 0.7105], ["O", 0.9711, 0.2322, 0.9463], ["Lu", 0.2777, 0.9549, 0.8198], ["Lu", 0.1589, 0.2904, 0.7753], ["O", 0.7578, 0.5228, 0.5968], ["Lu", 0.3449, 0.8388, 0.5682], ["Lu", 0.9176, 0.5591, 0.9257], ["O", 0.9636, 0.4632, 0.512], ["O", 0.6115, 0.4902, 0.8052], ["Nb", 0.379, 0.2379, 0.8764], ["O", 0.7382, 0.0842, 0.6643], ["O", 0.859, 0.7274, 0.952], ["O", 0.8889, 0.6202, 0.8585], ["O", 0.1297, 0.1409, 0.4845], ["O", 0.2833, 0.2576, 0.5278], ["O", 0.8899, 0.8879, 0.8714], ["O", 0.9863, 0.7466, 0.5684], ["Lu", 0.4497, 0.9556, 0.9179], ["O", 0.2329, 0.7229, 0.606], ["O", 0.1169, 0.6167, 0.4823], ["Lu", 0.4014, 0.1041, 0.6137], ["O", 0.7673, 0.0131, 0.5658], ["O", 0.8184, 0.8625, 0.5006], ["O", 0.6429, 0.1233, 0.9846], ["O", 0.3155, 0.449, 0.6462], ["O", 0.3455, 0.2626, 0.8122], ["O", 0.7626, 0.7882, 0.5842], ["Lu", 0.6028, 0.602, 0.5646], ["Lu", 0.6539, 0.168, 0.566], ["O", 0.5612, 0.8313, 0.9516], ["O", 0.8065, 0.2592, 0.8797], ["O", 0.7515, 0.0571, 0.7951], ["O", 0.5616, 0.2767, 0.7795], ["O", 0.417, 0.4266, 0.7459], ["O", 0.4622, 0.9335, 0.5094], ["O", 0.3762, 0.8235, 0.8792], ["O", 0.2699, 0.5777, 0.9421], ["O", 0.2702, 0.0092, 0.5815], ["O", 0.6222, 0.0027, 0.8864], ["O", 0.6528, 0.6932, 0.5041], ["O", 0.6466, 0.7297, 0.861], ["O", 0.7633, 0.2804, 0.5227], ["O", 0.5162, 0.7614, 0.5775], ["Lu", 0.1365, 0.6153, 0.5601], ["O", 0.2447, 0.5919, 0.7251], ["Lu", 0.9596, 0.8299, 0.7185], ["O", 0.5997, 0.7256, 0.7702], ["Lu", 0.7339, 0.839, 0.9077], ["Lu", 0.74, 0.631, 0.812], ["O", 0.0672, 0.3971, 0.7252], ["O", 0.928, 0.95, 0.6191], ["Lu", 0.9488, 0.5339, 0.7219], ["O", 0.2559, 0.2536, 0.7149], ["O", 0.0011, 0.2992, 0.8216], ["O", 0.0694, 0.823, 0.9532]]}, "definitions": "The barrier for holes is the channel's valence edge less the insulator's, and that for electrons is the insulator's conduction edge less the channel's. By our own rule, the glass's valence edge passes over one filled level for every 20 anions, which in oxides usually puts it 0.2 to 0.7 eV under the highest, and with nitrogen can put it further. Its conduction edge passes over up to as many empty levels that are spread over fewer than ten atoms.", "run_times": ["r²SCAN and HSE06 on the channel's crystal in our DFT code (8 atoms): 44 s on 16 vCPUs (Intel Xeon).", "melt, quench and vibrations of the glass with PET-MAD, 6 runs (97 atoms): 1,329 to 2,010 s each on 4 vCPUs (AMD EPYC).", "r²SCAN relaxation of the glass in our DFT code, 6 runs (97 atoms): 273 to 739 s each on 16 vCPUs (AMD EPYC, Intel Xeon).", "levels of the glass in our DFT code, once with HSE06 and twice with dielectric-dependent PBE0, 6 runs (97 atoms): 426 to 584 s each on 16 vCPUs (AMD EPYC).", "melt and quench of the insulator on the channel with PET-MAD, 10 runs (223 atoms): 805 to 1,343 s each on 16 vCPUs (AMD EPYC).", "r²SCAN relaxation of the stack in our DFT code, 10 runs (223 atoms): 290 to 1,393 s each on 16 vCPUs (AMD EPYC, Intel Xeon)."]}